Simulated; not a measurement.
{"formula": "Li4AgCu3F12", "space_group": "Im-3", "property": "relaxed structure and formation energy", "method": {"name": "r²SCAN", "program": "dft", "known_error": "On oxides and halides in our tests, it missed measured formation enthalpies by 0.07 eV per atom and volumes by 1% on average. Its competing phases and elements may have used any of our builds. Put on one zero, their energies agreed within 0.13 meV per atom in nine of ten, but about one magnetic run in fifty ended in another state."}, "notes": ["A learned potential took the relaxation's first steps, and DFT finished it. No distortion of lower symmetry was looked for, except any that an order of spins or orbitals brings, so the crystal may be unstable against one.", "The hull is built from a list of measured and predicted phases of these elements, in the same method. Most of those were relaxed by a learned potential and then loosely by DFT, which in a few left the potential's cell as it was.", "In our tests the cohesive energies of 22 transition metals missed by 0.4 eV per atom on average, and a compound carries its elements' errors in proportion.", "The states at the Fermi level are averaged over about 0.1 eV.", "The formation energy is relative to bcc Li, fcc Ag, fcc Cu and F₂ molecules.", "Our list of phases has no other structure of this formula, so none was compared.", "Without a U, r²SCAN can turn an insulating oxide or halide with moments into a metal.", "r²SCAN can give a metal moments that are too large, or that the real one lacks, and can choose the wrong order."], "caution": "Some of these results are doubtful; see the notes after them.", "structure": {"cell": {"a": 7.374}, "sites": [["Li", "8c", 0.25, 0.25, 0.25], ["Ag", "2a", 0, 0, 0], ["Cu", "6b", 0, 0.5, 0.5], ["F", "24g", 0, 0.1725, 0.3171]], "relaxed_in": "r²SCAN", "before_relaxation": {"source": "a calculated one from the Alexandria database", "space_group": "Im-3", "cell": {"a": 7.545}, "sites": [["Li", "8c", 0.25, 0.25, 0.25], ["Ag", "2a", 0, 0, 0], ["Cu", "6b", 0, 0.5, 0.5], ["F", "24g", 0, 0.1707, 0.319]]}}, "values": {"formation_energy_eV_per_atom": -2.276, "energy_above_hull_meV_per_atom": 19, "cohesive_energy_eV_per_atom": 3.85, "band_gap_eV": 0.0, "states_at_fermi_level_per_eV_per_atom": 0.61, "unenhanced_sommerfeld_coefficient_mJ_per_K2_per_mol_of_atoms": 1.44, "density_g_per_cm3": 4.59, "volume_Å3_per_atom": 10.03, "magnetic_order": "ferromagnetic", "kind_of_order_is_decided_in_this_method": false, "net_moment_μB_per_formula_unit": 2.0, "dimensions_of_bonding": 3, "is_polar": false, "nearest_neighbours_Å": {"Cu–F": 1.85, "Li–F": 1.99, "Ag–F": 2.66}, "neighbours": {"Li": "6 F at 1.99 Å [LiF₆ octahedron]", "Ag": "12 F at 2.66 Å [AgF₁₂ icosahedron]", "Cu": "4 F at 1.85 Å [CuF₄ square, angles 87 to 93°]", "F": "1 Cu at 1.85 Å, 2 Li at 1.99 Å and 1 Ag at 2.66 Å"}, "shortest_distances_of_other_pairs_Å": {"Li–Ag": 3.19, "Li–Cu": 3.19, "Li–Li": 3.69, "Ag–Cu": 3.69, "Cu–Cu": 3.69}, "lowest_mixture_of_other_formulas": [{"formula": "CuF2", "space_group": "P2_1/c", "share_of_atoms": 0.4, "formation_energy_eV_per_atom": -1.833, "structure_is_from": "the Materials Project"}, {"formula": "LiF", "space_group": "Fm-3m", "share_of_atoms": 0.4, "formation_energy_eV_per_atom": -3.171, "structure_is_from": "the Materials Project"}, {"formula": "Ag3CuF8", "space_group": "R-3m", "share_of_atoms": 0.2, "formation_energy_eV_per_atom": -1.467, "structure_is_by_analogy": true}], "energy_above_that_mixture_meV_per_atom": 19}, "notes_on_the_results": {"notes": ["Through its 6 F, Li shares faces with 2 Ag, and corners with 6 Li (Li–F–Li 135°) and 6 Cu. Through its 12 F, Ag shares faces with 8 Li, and edges with 6 Cu. Through its 4 F, Cu shares edges with 2 Ag, and corners with 8 Li.", "The magnetic order is undecided, since the lowest states are too close to rank with confidence.", "Its Fermi level lies less than 0.1 eV below a gap of about 1.7 eV, with 1 hole between them for every 20 atoms. A functional without exact exchange, or a high symmetry, can spread out a carrier that the real crystal traps."]}, "run_times": {"relaxation_and_ground_state": ["The learned potential PET-MAD, first guess at the structure, which DFT may not use (20 atoms): 10 s on 4 vCPUs (Intel Xeon).", "r²SCAN single point, 5 runs (20 atoms): from 6 s (5×5×5 k-mesh, light settings) to 11 s (4×4×4 k-mesh, spin-polarised) on 4 vCPUs (Intel Xeon), summing to 44 s.", "r²SCAN single point, 4 runs (spin-polarised, light settings): from 9 s to 18 s (both of those: 40 atoms, 54 k-points) on 16 vCPUs (Intel Xeon), summing to 54 s.", "r²SCAN relaxation, 4 runs (spin-polarised): from 6 s to 52 s (both of those: 20 atoms, 8×8×8 k-mesh, 2 steps) on 16 vCPUs, summing to 91 s.", "r²SCAN single point with band energies, 2 runs (20 atoms, 8×8×8 k-mesh, spin-polarised): 17 s (bands at 34 k-points) and 33 s (bands at 90 k-points) on 16 vCPUs (Intel Xeon).", "Together these used 56 vCPU-minutes."]}}